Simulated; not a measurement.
{"formula": "Mo2Te3Se", "space_group": "P3m1", "property": "refractive index and optical absorption", "method": {"name": "r²SCAN+rVV10 by independent particles, moved to HSE06's gap, without excitons, local fields, phonons or spin–orbit coupling", "program": "dft", "known_error": "In our tests on 54 crystals with direct gaps over 1.2 eV, it missed the refractive index measured below the gap by 3% on average, while Abbe numbers were about a quarter too high, and absorption near the edge was often only half the measured."}, "notes": ["Local fields would lower the index and the absorption most for light polarised perpendicular to its layers. In our tests on four layered semiconductors, that index less the one within the layers was 0.2 to 0.6 too high, so a large birefringence may be half the real one, and a small one many times too small or of the wrong sign. If p, d or f levels of Te form a band edge, spin–orbit coupling mixes them, which can brighten a weak or forbidden transition, though not one that parity forbids, and can shrink the spread between polarisations.", "The remaining notes are on the crystal's structure and ground state.", "Without spin–orbit coupling, a narrow gap in r²SCAN+rVV10 of a compound of Sb, Te, Hg or Tl can be too wide as well as too narrow."], "caution": "Some of these results are doubtful; see the notes after them.", "values": {"refractive_index_at_long_wavelengths": 3.86, "electronic_permittivity": 14.9, "refractive_index_at_589_nm": 5.11, "refractive_index_at_589_nm_by_polarisation": {"across c": 5.57, "along c": 4.11}, "birefringence_at_long_wavelengths": 0.804, "birefringence_at_589_nm": 1.461, "abbe_number": null, "onset_of_direct_absorption_at_1_per_μm_eV": 1.51, "onset_above_band_gap_eV": 0.52, "onset_of_direct_absorption_at_10_per_μm_eV": 1.64, "direct_absorption_at_589_nm_per_μm": 25, "efficiency_of_an_ideal_solar_cell_0.5_μm_thick_by_direct_absorption_percent": 20.6}, "structure": {"cell": {"a": 3.481, "c": 13.903}, "sites": [["Mo", "1a", 0, 0, 0], ["Mo", "1b", "1/3", "2/3", 0.4844], ["Te", "1a", 0, 0, 0.3535], ["Te", "1a", 0, 0, 0.6149], ["Te", "1b", "1/3", "2/3", 0.8683], ["Se", "1b", "1/3", "2/3", 0.114]], "relaxed_in": "r²SCAN+rVV10", "starting_structure": "a calculated one from the Materials Project"}, "ground_state": {"method": "r²SCAN+rVV10", "program": "dft", "energy_above_hull_meV_per_atom": 21, "magnetic_order": "none"}, "notes_on_the_results": {"notes": ["Every transition is moved up by 0.29 eV, which makes the least direct gap 1.14 eV, as in HSE06. The band gap in HSE06 is 0.99 eV, and without phonons nothing is absorbed between the two.", "The transition across r²SCAN+rVV10's least direct gap, at K, is weak: its Kane energy 2|p|²/m is 0.08 eV, as a mean over polarisations (0.12 across c and 0.00 along c). The first transition at that point whose mean Kane energy is 1 eV or more lies 0.44 eV higher.", "Direct absorption that is under 1 per μm, but can still matter in a thick piece, begins at the least direct gap of 1.14 eV.", "Some polarisation reaches 1 per μm at 1.51 eV, and at 1.80 eV all of them do, a spread of 0.29 eV. By axis, it is first reached at 1.51 eV across c and 1.80 eV along c.", "Up to 8 eV, the mean ε₂, smoothed, has peaks of 16 at 3.0 eV, 17 at 3.8 eV and 17 at 4.7 eV.", "Light of 589 nm lies above the direct gap, so the index there is the real part of a complex one, which we haven't tested and which can change fast with the wavelength. The mean index doesn't rise from 656 nm to 486, where it is 4.59 and 4.19, so it has no Abbe number.", "Sunlight (AM1.5G) offers 48.7 mA/cm² above the band gap of 0.99 eV, of which a film 500 nm thick on a mirror, with no reflection at its front, absorbs 32.3 by direct transitions. With only the radiative loss of a perfect absorber with that gap, a film's efficiency would be 20.6%.", "Spin–orbit coupling, which is left out, narrows the least direct gap by 0.20 eV, and may move the onsets by as much.", "The onsets share the error of HSE06's gap. In our tests on 27 semiconductors to which it gave under 1 eV, HSE06 missed the measured gap by 0.2 eV on average.", "The remaining notes are on the crystal's structure and ground state.", "Learned potentials relaxed some other structures of this formula and put them higher, and DFT didn't calculate them, so one may still be lower."]}, "run_times": {"this_property": ["HSE06 single point with band energies (6 atoms, 144 k-points, bands at 5 k-points): 27 s on 16 vCPUs (AMD EPYC).", "HSE06 single point (6 atoms, 144 k-points): 29 s on 16 vCPUs (AMD EPYC).", "r²SCAN+rVV10 single point with independent-particle optics, 2 runs (6 atoms, 300 k-points): 24 s (1 k-point for the optics, 20 empty bands) and 7.5 min (38 empty bands) on 4 vCPUs (AMD EPYC).", "Together these used 47 vCPU-minutes."]}}